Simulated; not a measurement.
{"step": "SiH2Cl2* → SiHCl2* + H*", "covered_by": "iPr-amd*, 2 in the cell, or 1.3 a nm²", "abbreviations": {"iPr-amd": "N,N'-diisopropylacetamidinate, C8H17N2"}, "face": "CoSi(100)", "about": "Part of a network of reactions for the thermal atomic layer deposition of CoSi on itself. The slab was cut from the crystal at rev-vdW-DF2's lattice (a = 4.419 Å), and is 7.5 Å thick, with its lowest 50% of atoms held and Co and Si outermost. In rev-vdW-DF2 it had the lowest surface energy, by only 1 to 3%, of 29 endings of 6 low-index faces that aren't polar, each in its smallest cell, at chemical potentials midway between those of the film's equilibria with its two neighbouring solids. In rev-vdW-DF2's tests of this slab with Cl, CO and an adatom, a finer k-mesh than the energies' moved an energy of adsorption by up to 0.008 eV (0.5%), a wider cell (where the site was the same) by 0.005 eV (0.3%), and more held layers by 0.01 eV (0.7%), where the percentages are of those energies' mean size. The clean slab has no moment in rev-vdW-DF2, but r²SCAN+rVV10 has a magnetic state that is 20 meV an atom lower, which isn't used.", "method": "Plane-wave PAW DFT in our DFT code. rev-vdW-DF2 made the structures and vibrations, from starts that learned potentials proposed, and r²SCAN+rVV10, optB88-vdW and RPBE are single points on those structures. optB88-vdW is close kin to rev-vdW-DF2, so their agreement shows little. RPBE has no dispersion, so it binds large fragments too weakly, to the slab and to each other. A star marks what is adsorbed. Energies are electronic, with no zero-point energy unless they say so. PET-MAD ran with D3 dispersion. The slab is Co64Si64, with its lowest 64 atoms held, in a cell of 1.56 nm² by 25 Å, with a dipole correction. Its k-mesh is 2×2 shifted for structures and 2×2 shifted for energies, which are extrapolated from a Gaussian smearing of 0.2 eV. Each energy had a search for lower electronic states. rev-vdW-DF2's also tested for a magnet, and the other methods have spin only where it found one. In a bond or a structure the slab's atoms are marked (s) and the layer's (l), and z is from the slab's highest atom under the layer alone. Atoms count as bonded within 1.22 times the sum of their covalent radii plus 0.1 Å, and hollows of different stacking aren't told apart. Wavenumbers are with the slab held still, so by the reduced mass the stretch of a bond to one of its atoms is too low, by up to about half where that atom is much the lighter. The layer is held still too, so the stretch of a heavy atom's bond to one of its light atoms can be several times too low. The layer's copies are spectators, and whatever the equation names is added to them. Every structure has that same count, which stay whole on the slab but are arranged anew, and its energy is taken against the layer alone, as its own search arranged it, which needn't be the lowest way. What is added can squeeze the spectators into the rest of a small cell, which can cost more than on a wide face at this coverage. Only a metal atom that is added, bare or in a complex, may bond to spectators, and not if one of its ligands is their like. Any other bond to one counts as another species, and so as another step. Whether such a layer would form, or last at a process's temperature, isn't tested here. Each reactant and product is at its lowest found, in a cell of its own with the whole layer. But SiH2Cl2* was sought by landing the free molecule, so a lower form may lie behind a barrier. A path may pass through such a form, and the values still count from the given one.", "the_layer_alone_in_rev-vdW-DF2": {"copies_by_their_bonds": {"N to 1 Co; N to 1 Si": 2}}, "search": "The learned potential PET-MAD began 18 scans and 40 guesses with the bonds half made, tried tops in 64 further arrangements of the spectators, and refined the lowest. DFT tried 2 of its lowest paths, and a lower one may exist. Moves between sites, of the spectators too, are taken to be faster than the step.", "known_errors": ["Against 15 barriers of small molecules on Ru, Rh, Ir and NiAl, derived from measurements (three are those of functionals that match molecular beams, one of them RPBE), the mean absolute error was 0.41 eV (46% of the mean size) in rev-vdW-DF2, 0.50 (55%) in r²SCAN+rVV10, 0.35 (39%) in optB88-vdW and 0.16 (18%) in RPBE. On average rev-vdW-DF2 put the 7 from the gas 0.56 eV (77%) too low, the 5 splittings on the surface 0.29 eV (31%) too low and the 3 recombinations 0.28 eV (22%) too high. In rev-vdW-DF2, 29 differences between them of over 0.2 eV (0.87 on average) were 58% off, and 86% had the right sign. So rev-vdW-DF2 missed our pass mark (0.2 eV and 25%, with differences under 50% off and 85% right in sign). RPBE met it. Trends between faces are barely tested. No measured case had a halogen, a precursor or a large ligand, or was on Mo or a silicide.", "That check is of clean faces. Among spectators only two values were checked, water's binding among O on Ru and CO's barrier to burning among O on Rh (with 0.44 of a layer, against the measured 0.5), and the mean absolute error was 0.18 eV (20% of the mean size) in rev-vdW-DF2, 0.33 (37%) in r²SCAN+rVV10, 0.18 (21%) in optB88-vdW and 0.27 (30%) in RPBE. These are too few for a pass.", "A lower arrangement may exist. A fragment that is no step's reactant has seldom had such a start.", "Of 161 random states and tops on covered faces, a search twice as long from another seed found one lower by over 0.1 eV for 29 (18%), by 1.12 eV at most, and only a higher one for 25. It found one for 1 of the 2 that had none.", "In 14 random cases with no spin in the narrower cells, VASP's r²SCAN+rVV10 gave the saddles' heights over their two ends within 0.008 eV of this program's on average (1.0% of their mean size), and 0.04 eV at worst."], "outcome": "The top is a saddle that was converged on DFT's forces, with a negative curvature along its mode. DFT relaxations from its two sides gave the structures before and after it. Those could stop at 0.05 eV/Å, so either may be a shelf and no true minimum.", "top_above_the_reactants_eV": {"covered": {"rev-vdW-DF2": 0.26, "r²SCAN+rVV10": 0.29, "optB88-vdW": 0.28, "RPBE": 0.29, "range": "0.03 eV, 11% of their mean size (0.03 eV without RPBE)"}}, "top_above_the_free_molecule_eV": {"covered": {"rev-vdW-DF2": -1.52, "r²SCAN+rVV10": -1.74, "optB88-vdW": -1.5, "RPBE": 0.09, "range": "1.83 eV, 151% of their mean size (0.24 eV without RPBE)", "signs": "differ, but only by RPBE's"}, "clean": {"rev-vdW-DF2": -1.36, "r²SCAN+rVV10": -1.54, "optB88-vdW": -1.28, "RPBE": -0.4}}, "top_above_the_products_eV": {"covered": {"rev-vdW-DF2": 0.49, "r²SCAN+rVV10": 0.59, "optB88-vdW": 0.35, "RPBE": 0.6, "range": "0.25 eV, 49% of their mean size (0.24 eV without RPBE)"}, "clean": {"rev-vdW-DF2": 0.38, "r²SCAN+rVV10": 0.49, "optB88-vdW": 0.26, "RPBE": 0.3}}, "reaction_energy_eV": {"covered": {"rev-vdW-DF2": -0.23, "r²SCAN+rVV10": -0.3, "optB88-vdW": -0.07, "RPBE": -0.31, "range": "0.24 eV, 105% of their mean size (0.23 eV without RPBE)", "signs": "agree"}}, "rise_of_the_top_from_the_clean_face_eV": {"rev-vdW-DF2": -0.16, "r²SCAN+rVV10": -0.2, "optB88-vdW": -0.22, "RPBE": 0.5, "range": "0.72 eV, 267% of their mean size (0.06 eV without RPBE)", "signs": "differ, but only by RPBE's"}, "entrance": "PET-MAD pressed the molecule through the layer onto the slab and lifted it off in several ways, and DFT relaxed only the highest point of the lowest one or two, with the height of its centre held and springs that keep its bonds from stretching far, which can raise it. A point whose layer then moved by over 0.8 Å is passed over, so the easiest way in may be lower. It lay 6.2 Å from the slab, and at -0.10 eV against the free molecule in rev-vdW-DF2. So no clear barrier over the gas was seen, but the potential may hide one further in. The layer moved by up to 0.6 Å in that relaxation, so a point further in may lie higher.", "rates": {"about": "By transition-state theory, at kT/h over the highest in free energy of the top and the two sides, with no tunnelling, diffusion or count of equivalent paths. Where two fragments meet, a constant is per site, and is to be multiplied by both coverages. The adsorbate's atoms vibrate harmonically on a rigid slab, with imaginary modes and those under 50 cm⁻¹ raised to that, which understates the entropy of what is loosely bound. They leave out the layer's own vibrations and the entropy of its arrangements.", "°C": [200, 300, 400], "forward": {"rev-vdW-DF2_zero_point_change_to_the_top_eV": -0.07, "rev-vdW-DF2_prefactor_over_the_top_at_300_°C_per_s": "1.3e+13", "log10_rate_constant_per_s": {"rev-vdW-DF2": [11.0, 11.4, 11.7], "r²SCAN+rVV10": [10.7, 11.2, 11.5], "optB88-vdW": [10.8, 11.3, 11.6], "RPBE": [10.6, 11.1, 11.5], "range": [0.4, 0.3, 0.2], "range_without_RPBE": [0.3, 0.2, 0.2]}}, "backward": {"rev-vdW-DF2_zero_point_change_to_the_top_eV": -0.01, "rev-vdW-DF2_prefactor_over_the_top_at_300_°C_per_s": "1.5e+13", "log10_rate_constant_per_s": {"rev-vdW-DF2": [8.1, 9.0, 9.7], "r²SCAN+rVV10": [6.9, 8.1, 8.9], "optB88-vdW": [9.5, 10.2, 10.7], "RPBE": [6.9, 8.0, 8.8], "range": [2.6, 2.2, 1.9], "range_without_RPBE": [2.6, 2.1, 1.8]}}, "from_the_gas": {"about": "Of an ideal gas that is trapped at every collision, and then either leaves or takes this step, on 15 sites a nm². It assumes a free way to where the path begins, which may be a ready hole in the layer, so the real chance may be orders of magnitude lower.", "collisions_per_site_and_s_at_10_Pa": [8000.0, 7300.0, 6700.0], "log10_chance_per_collision_if_the_way_in_is_free": {"rev-vdW-DF2": [0.0, 0.0, 0.0], "r²SCAN+rVV10": [0.0, 0.0, 0.0], "optB88-vdW": [0.0, 0.0, 0.0], "RPBE": [-5.0, -4.7, -4.5], "range": [5.0, 4.7, 4.5], "range_without_RPBE": [0.0, 0.0, 0.0]}}}, "in_rev-vdW-DF2": {"apart": {"SiH2Cl2*": "Si to 1 Co; H to 1 Co; Cl to 1 Co", "SiHCl2*": "Cl to 1 Co; Si to 2 Co and 2 Si; H to 1 Co", "H*": "H to 1 Co and 1 Si"}, "along_the_path": {"before": {"eV_against_the_top_on_the_structures_mesh": -0.26, "parting_Si2–H3_Å": 1.87, "bonded": "Si to 1 Co; H to 1 Co; Cl to 1 Co"}, "top": {"eV_against_the_top_on_the_structures_mesh": 0.0, "parting_Si2–H3_Å": 2.64, "bonded": "Si to 1 Co; H to 1 Co; Cl to 1 Co"}, "after": {"eV_against_the_top_on_the_structures_mesh": -0.04, "parting_Si2–H3_Å": 2.88, "bonded": "Si to 1 Co; H to 2 Co; Cl to 1 Co"}}, "at_the_top": {"bonds_to_the_slab_Å": {"Si2–Co(s)": [2.21], "H3–Co(s)": [1.56], "Cl5–Co(s)": [2.39]}, "own_bonds_Å": {"Cl1–Si2": 2.14, "Si2–H4": 1.5, "Si2–Cl5": 2.28}, "bader_charge_e": -0.5, "bader_charges_e": {"Cl1": -0.75, "Si2": 1.78, "H3": -0.22, "H4": -0.64, "Cl5": -0.67}, "work_function_eV": {"the_layer_alone": 3.44, "with_it": 3.77}, "wavenumbers_cm-1": "443i 65 88 96 132 178 199 282 317 435 451 697 766 1658 2081", "to_the_nearest_spectators_Å": ["Cl1–H(l) 2.58", "Cl1–H(l) 2.70"], "structure_Å": "Cl1 0.00 0.00 3.42; Si2 -1.28 0.82 1.92; H3 0.82 1.76 0.64; H4 -2.08 1.74 2.80; Cl5 -2.79 -0.89 2.02; Co(s) -0.52 1.41 -0.06; Co(s) -3.60 -1.58 -0.12; H(l) 2.45 -0.79 3.17; H(l) 1.18 2.40 3.02"}}, "notes": ["Some of the clean face's values are from a cell of another width."], "doubts": ["Some of these results are doubtful; see the notes after them."], "notes_on_the_results": {"doubts": ["On PET-MAD 9 of 56 starts of SiH2Cl2* broke up, so it may split where it reaches the slab, as most of those starts put it in a ready hole in the layer. Its state is only the lowest that stayed whole."]}, "run_times": ["a search for a fragment's layers with the learned potential PET-MAD (236 atoms): 4,004 s on 16 vCPUs (AMD EPYC).", "anneals by molecular dynamics, and relaxations with a learned potential, and not DFT (182 atoms): 47 s on one shared H100.", "relaxations with a learned potential, and not DFT (182 atoms): 3 s on one shared H100.", "rev-vdW-DF2 relaxation of a slab in our DFT code, 4 runs (182 atoms): 355 to 525 s each on 16 vCPUs (AMD EPYC).", "rev-vdW-DF2 single point on a slab in our DFT code, with a search for lower electronic states, 3 runs (182 to 187 atoms): 168 to 2,221 s each on 16 vCPUs (AMD EPYC, Intel Xeon).", "a search for a fragment's poses with the learned potential PET-MAD (133 atoms): 1,184 s on 16 vCPUs (AMD EPYC).", "a search for a step's saddles with the learned potential PET-MAD, 2 runs (133 to 187 atoms): 1,628 to 5,019 s each on 16 vCPUs (AMD EPYC, Intel Xeon).", "a search for a fragment's poses among spectators with the learned potential PET-MAD (187 atoms): 2,795 s on 16 vCPUs (AMD EPYC).", "rev-vdW-DF2 search for a saddle and its ends in our DFT code, with the learned potential PET-MAD choosing the steps (187 atoms): 2,469 s on 16 vCPUs (Intel Xeon).", "r²SCAN+rVV10 single point on a slab in our DFT code, with a search for lower electronic states, 2 runs (182 to 187 atoms): 472 to 898 s each on 16 vCPUs (AMD EPYC, Intel Xeon).", "optB88-vdW single point on a slab in our DFT code, with a search for lower electronic states, 2 runs (182 to 187 atoms): 71 to 81 s each on 16 vCPUs (AMD EPYC, Intel Xeon).", "RPBE single point on a slab in our DFT code, with a search for lower electronic states, 2 runs (182 to 187 atoms): 44 to 50 s each on 16 vCPUs (AMD EPYC, Intel Xeon).", "rev-vdW-DF2 force constants of an adsorbate by finite differences in our DFT code (187 atoms): 2,711 s on 16 vCPUs (Intel Xeon)."]}